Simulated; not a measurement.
{"formula": "ZnGaAlF6", "space_group": "P312", "property": "spin–orbit splittings at the band edges", "method": {"name": "r²SCAN with spin–orbit coupling", "program": "dft", "known_error": "In our tests on 11 semiconductors with no atom heavier than tellurium, r²SCAN's split-off energies were typically 5% under the measured ones (in Carrier and Wei, arXiv:cond-mat/0403409), while its gaps are usually too narrow, and its spin splittings have had only one test against measurement (Sakano et al., arXiv:1205.3005)."}, "notes": ["The bands, and so the gap, were made self-consistent with spin–orbit coupling, with no atom moved.", "Coordinates of k are in the reciprocal axes of the conventional cell.", "The remaining notes are on the crystal's structure and ground state.", "The gap of a halide in r²SCAN is typically 25 to 35% too narrow, by our tests."], "values": {"r²SCAN_gap_without_the_coupling_eV": 4.73, "r²SCAN_gap_with_the_coupling_eV": 4.72, "valence_top_at": "near k = (0.33, 0.33, 0.19)", "conduction_bottom_at": "A", "valence_spin_splitting_meV": 1, "conduction_spin_splitting_meV": 0, "conduction_spin_splitting_coefficient_α_eV_Å": "under 0.05"}, "structure": {"cell": {"a": 5.162, "c": 5.583}, "sites": [["Zn", "1a", 0, 0, 0], ["Ga", "1d", "1/3", "2/3", 0.5], ["Al", "1e", "2/3", "1/3", 0], ["F", "6l", 0.3644, 0.0572, 0.8156]], "relaxed_in": "r²SCAN", "starting_structure": "a calculated one from the Alexandria database"}, "ground_state": {"method": "r²SCAN", "program": "dft", "energy_above_hull_meV_per_atom": 118, "magnetic_order": "none"}, "notes_on_the_results": {"notes": ["Without the coupling, neither edge is a threefold level that lies clear of the other bands, so no split-off energy is given.", "Spins at the valence edge: the band's two branches lie within 1 meV of each other. The edge is a valley away from the k-points at which time reversal makes them meet, so it has no linear coefficient.", "Spins at the conduction edge: the band's two branches lie within 1 meV of each other. Near A they have no splitting that is linear in k, or one with a coefficient under 0.05 eV Å. The fit gives about 0.010, which is too small to be resolved here."]}, "run_times": {"this_property": ["r²SCAN+SOC single point with band energies (9 atoms, 81 k-points, with a search for the band edges over many further k-points): 12 s on 16 vCPUs (AMD EPYC)."]}}